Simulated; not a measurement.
{"material": "Ru(0001) on TiC(110) (rock salt structure)", "family": "metal films on conducting carbides and nitrides", "design": {"metal": "Ru(0001)", "substrate": "TiC(110)"}, "interface": "Ru(0001) on TiC(110) (rock salt structure)", "metal_structure": "hcp", "model": "A clean film on a clean face, at 0 K. It is strained to a common cell with at least six of its atoms to a layer, and never to a smaller one or a multiple of that, even where the two lattices match, so it usually meets the face at many different sites. The work of adhesion is the work to part them, or twice the metal's surface energy if that is less. The contact angle follows from it by the Young–Dupré equation.", "method": "r²SCAN+rVV10 with PAW, in the DFT code. The learned potential PET-MAD searched for the face's reconstruction and the film's placing, and DFT relaxed the lowest that it found, with the ceramic's lower half held and the film's outer layers rigid. There is no dipole correction. The film was laid on two reconstructions. The first is from a search of the face's smallest cell, and the second is the lowest that fits this cell from further searches, of larger cells too. The work is counted from the more stable interface, which is the first, to the lower of the two bare slabs and of the two free films. The structures, the distances and the work before the sides relax are that interface's. The ceramic's surface energy is that of the lowest reconstruction that PET-MAD found in short searches of the face's smallest cell and of larger ones, by r²SCAN+rVV10, with its own PAW datasets and a smooth cutoff centred on 390 eV. It was relaxed on the slab's top, and the underside's share was taken off, so that the value is for a slab with it on both faces. A longer search might lower it. Each material's crystal, the ceramic's surface energy and the metal's were calculated once beforehand, and aren't among this design's timed runs. The crystals are from the DFT code, and a surface energy whose method isn't given above is from the DFT code.", "check_against_measurements": {"summary": "The work of adhesion was compared with published wetting, mostly read at second hand (Samsonov 1980, Xiao 1996, Nicholas 1998, Frage 2002, and others). Nearly all is of liquid drops, whose works were divided by 0.78, the median ratio of the liquids' measured tensions to the calculated surface energies. Only six pairs on these crystals were scored, too few for a verdict. Changes between Ag, Cu, Co and Ni on TiN were 0.89 J/m² off, against 1.68 for predicting none. The one change of substrate was 2.7 J/m² off, against a single doubtful angle for Co on ZrN, so the least change is supported only for a change of metal. On TiN and TiC, Ag, Cu, Co and Sn came out 0.5 to 1.2 J/m² too high. Pairs that reacted in the laboratory or were disputed were left out, though some are allowed here, such as Co on TiC. The angle was not scored, and the height is unchecked. Those six are all on the rock salt structure. Two that were found later, Cu on Mo₂C and Ag on Ti₂SnC, were missed by 0.1 and 0.2 J/m². The second was calculated to wet fully, so its value is just twice silver's surface energy. The other structures are unchecked, as are films of Sb, Bi and compounds.", "properties": {"work of adhesion": {"bar": "missed, with an error in a change of 1.30 J/m² where at most 0.45 was allowed, on 4 independent changes where 8 were needed", "least_change_taken_as_resolved": "1.5 J/m²"}}}, "caution": "Some of these results are doubtful; see the notes after them.", "work_of_adhesion_J_per_m2": 4.9, "work_to_part_J_per_m2": 4.9, "work_to_part_before_sides_relax_J_per_m2": 7.07, "work_to_part_by_PET_MAD_J_per_m2": null, "given_back_as_sides_relax_J_per_m2": null, "contact_angle_degrees": 59, "metal_surface_energy_J_per_m2": 3.24, "ceramic_surface_energy_mean_of_both_faces_J_per_m2": 3.45, "first_layer_above_highest_ceramic_atom_angstrom": 1.41, "first_layer_to_nearest_ceramic_atom": {"Ru–C": {"least_angstrom": 2.0, "mean_angstrom": 2.19, "film_atoms": 12, "film_atoms_near_the_least": 11, "near_means_within_angstrom": 0.35}, "Ru–Ti": {"least_angstrom": 2.38, "mean_angstrom": 2.58, "film_atoms": 12, "film_atoms_near_the_least": 9, "near_means_within_angstrom": 0.35}}, "in_the_top_angstrom_of_a_cell_of_the_bare_face": "1 C and 1 Ti, for the reconstruction under the film", "area_angstrom2": 79.2, "film_principal_strains": [0.0686, -0.0184], "angle_as_laid_between_film_shortest_in_plane_bond_and_face_shortest_repeat_degrees": 7.3, "k_mesh": [5, 2, 1], "structure_relaxed_by_PET_MAD": {"cell_angstrom": [[3.055, 4.321, 0.0], [-12.221, 8.642, 0.0], [0.0, 0.0, 26.956]], "elements": ["C", "C", "C", "C", "C", "C", "Ti", "Ti", "Ti", "Ti", "Ti", "Ti", "C", "C", "C", "C", "C", "C", "Ti", "Ti", "Ti", "Ti", "Ti", "Ti", "C", "C", "C", "C", "C", "C", "Ti", "Ti", "Ti", "Ti", "Ti", "Ti", "C", "C", "C", "C", "C", "C", "Ti", "Ti", "Ti", "Ti", "Ti", "Ti", "C", "C", "C", "C", "C", "C", "Ti", "Ti", "Ti", "Ti", "Ti", "Ti", "C", "C", "C", "C", "C", "C", "Ti", "Ti", "Ti", "Ti", "Ti", "Ti", "Ru", "Ru", "Ru", "Ru", "Ru", "Ru", "Ru", "Ru", "Ru", "Ru", "Ru", "Ru", "Ru", "Ru", "Ru", "Ru", "Ru", "Ru", "Ru", "Ru", "Ru", "Ru", "Ru", "Ru", "Ru", "Ru", "Ru", "Ru", "Ru", "Ru", "Ru", "Ru", "Ru", "Ru", "Ru", "Ru", "Ru", "Ru", "Ru", "Ru", "Ru", "Ru", "Ru", "Ru", "Ru", "Ru", "Ru", "Ru"], "positions_angstrom": [[-9.167, 10.804, 5.5], [-6.112, 6.483, 5.5], [-9.167, 6.483, 5.5], [-3.056, 6.483, 5.5], [-0.001, 2.162, 5.5], [-3.056, 2.162, 5.5], [-9.165, 8.641, 5.62], [-6.11, 4.32, 5.62], [-6.11, 8.641, 5.62], [-3.055, 4.32, 5.62], [-12.22, 8.641, 5.62], [0.001, 4.32, 5.62], [-7.638, 8.642, 6.951], [-4.583, 4.321, 6.951], [-4.583, 8.642, 6.951], [-1.527, 4.321, 6.951], [-10.693, 8.642, 6.951], [1.528, 4.321, 6.951], [-7.638, 10.802, 6.975], [-4.583, 6.481, 6.975], [-7.638, 6.481, 6.975], [-1.528, 6.481, 6.975], [1.527, 2.16, 6.975], [-1.528, 2.16, 6.975], [-9.166, 10.802, 8.559], [-6.111, 6.481, 8.559], [-9.166, 6.481, 8.559], [-3.055, 6.481, 8.559], [0.0, 2.16, 8.559], [-3.055, 2.16, 8.559], [-9.166, 8.642, 8.559], [-6.111, 4.321, 8.559], [-6.111, 8.642, 8.559], [-3.055, 4.321, 8.559], [0.0, 0.0, 8.559], [0.0, 4.321, 8.559], [-7.634, 8.65, 10.13], [-4.606, 4.306, 10.085], [-4.599, 8.633, 10.112], [-1.537, 4.307, 10.089], [-10.674, 8.66, 10.125], [1.539, 4.325, 10.13], [-7.618, 10.806, 10.059], [-4.587, 6.475, 10.051], [-7.634, 6.48, 10.064], [-1.537, 6.471, 10.043], [1.547, 2.188, 10.05], [-1.53, 2.148, 10.035], [-9.146, 10.868, 11.638], [-6.101, 6.464, 11.635], [-9.141, 6.503, 11.638], [-3.046, 6.448, 11.627], [0.018, 2.163, 11.617], [-3.076, 2.12, 11.604], [-9.124, 8.692, 11.64], [-6.105, 4.269, 11.602], [-6.105, 8.626, 11.626], [-3.076, 4.278, 11.6], [0.081, 0.043, 11.537], [-0.056, 4.313, 11.579], [-7.626, 8.623, 13.473], [-4.699, 4.255, 13.221], [-4.685, 8.542, 13.523], [-1.735, 4.238, 13.246], [-10.594, 8.805, 13.538], [1.02, 4.431, 13.714], [-7.609, 10.865, 12.989], [-4.556, 6.358, 12.981], [-7.618, 6.397, 12.997], [-1.511, 6.402, 13.013], [-10.685, 10.905, 13.006], [-1.531, 2.166, 12.948], [-2.222, 1.63, 15.213], [-0.628, 3.823, 14.884], [-3.351, 4.048, 14.694], [-6.086, 4.671, 14.714], [-2.225, 6.431, 15.334], [-4.924, 7.142, 15.218], [-7.697, 7.322, 15.241], [-10.503, 7.584, 15.25], [-6.202, 9.404, 14.805], [-8.942, 9.591, 14.831], [-11.686, 9.934, 15.106], [-10.109, 12.194, 15.164], [-0.799, 2.371, 17.204], [0.751, 4.442, 17.265], [-1.997, 4.76, 17.2], [-4.775, 5.246, 17.126], [-3.614, 2.771, 17.188], [-3.416, 7.571, 17.235], [-6.198, 7.844, 17.278], [-8.996, 8.17, 17.265], [-7.661, 5.6, 17.19], [-7.417, 10.236, 17.204], [-10.233, 10.61, 17.206], [-11.753, 8.461, 17.302], [-2.264, 1.792, 19.328], [-0.737, 3.952, 19.328], [-3.538, 4.312, 19.328], [-6.338, 4.672, 19.328], [-2.01, 6.473, 19.328], [-4.81, 6.833, 19.328], [-7.611, 7.193, 19.328], [-10.412, 7.553, 19.328], [-6.084, 9.353, 19.328], [-8.884, 9.713, 19.328], [-11.685, 10.073, 19.328], [-10.157, 12.234, 19.328], [-0.822, 2.392, 21.456], [0.706, 4.552, 21.456], [-2.095, 4.912, 21.456], [-4.896, 5.272, 21.456], [-3.622, 2.752, 21.456], [-3.368, 7.433, 21.456], [-6.168, 7.793, 21.456], [-8.969, 8.153, 21.456], [-7.696, 5.632, 21.456], [-7.442, 10.313, 21.456], [-10.242, 10.673, 21.456], [-11.77, 8.513, 21.456]]}, "structure_relaxed_by_DFT": {"cell_angstrom": [[3.055, 4.321, 0.0], [-12.221, 8.642, 0.0], [0.0, 0.0, 26.956]], "elements": ["C", "C", "C", "C", "C", "C", "Ti", "Ti", "Ti", "Ti", "Ti", "Ti", "C", "C", "C", "C", "C", "C", "Ti", "Ti", "Ti", "Ti", "Ti", "Ti", "C", "C", "C", "C", "C", "C", "Ti", "Ti", "Ti", "Ti", "Ti", "Ti", "C", "C", "C", "C", "C", "C", "Ti", "Ti", "Ti", "Ti", "Ti", "Ti", "C", "C", "C", "C", "C", "C", "Ti", "Ti", "Ti", "Ti", "Ti", "Ti", "C", "C", "C", "C", "C", "C", "Ti", "Ti", "Ti", "Ti", "Ti", "Ti", "Ru", "Ru", "Ru", "Ru", "Ru", "Ru", "Ru", "Ru", "Ru", "Ru", "Ru", "Ru", "Ru", "Ru", "Ru", "Ru", "Ru", "Ru", "Ru", "Ru", "Ru", "Ru", "Ru", "Ru", "Ru", "Ru", "Ru", "Ru", "Ru", "Ru", "Ru", "Ru", "Ru", "Ru", "Ru", "Ru", "Ru", "Ru", "Ru", "Ru", "Ru", "Ru", "Ru", "Ru", "Ru", "Ru", "Ru", "Ru"], "positions_angstrom": [[-9.167, 10.804, 5.5], [-6.112, 6.483, 5.5], [-9.167, 6.483, 5.5], [-3.056, 6.483, 5.5], [-0.001, 2.162, 5.5], [-3.056, 2.162, 5.5], [-9.165, 8.641, 5.62], [-6.11, 4.32, 5.62], [-6.11, 8.641, 5.62], [-3.055, 4.32, 5.62], [-12.22, 8.641, 5.62], [0.001, 4.32, 5.62], [-7.638, 8.642, 6.951], [-4.583, 4.321, 6.951], [-4.583, 8.642, 6.951], [-1.527, 4.321, 6.951], [-10.693, 8.642, 6.951], [1.528, 4.321, 6.951], [-7.638, 10.802, 6.975], [-4.583, 6.481, 6.975], [-7.638, 6.481, 6.975], [-1.528, 6.481, 6.975], [1.527, 2.16, 6.975], [-1.528, 2.16, 6.975], [-9.166, 10.802, 8.559], [-6.111, 6.481, 8.559], [-9.166, 6.481, 8.559], [-3.055, 6.481, 8.559], [0.0, 2.16, 8.559], [-3.055, 2.16, 8.559], [-9.166, 8.642, 8.559], [-6.111, 4.321, 8.559], [-6.111, 8.642, 8.559], [-3.055, 4.321, 8.559], [0.0, 0.0, 8.559], [0.0, 4.321, 8.559], [-7.629, 8.648, 10.108], [-4.599, 4.305, 10.058], [-4.589, 8.633, 10.089], [-1.54, 4.316, 10.058], [-10.682, 8.656, 10.099], [1.531, 4.323, 10.087], [-7.626, 10.808, 10.026], [-4.58, 6.48, 10.018], [-7.635, 6.479, 10.034], [-1.53, 6.466, 10.009], [1.538, 2.181, 10.02], [-1.531, 2.153, 10.003], [-9.152, 10.867, 11.63], [-6.1, 6.476, 11.624], [-9.14, 6.504, 11.631], [-3.053, 6.464, 11.603], [0.01, 2.158, 11.596], [-3.077, 2.122, 11.582], [-9.137, 8.682, 11.59], [-6.081, 4.275, 11.557], [-6.108, 8.634, 11.589], [-3.071, 4.28, 11.562], [0.042, 0.035, 11.5], [-0.046, 4.324, 11.552], [-7.625, 8.625, 13.472], [-4.66, 4.258, 13.177], [-4.675, 8.535, 13.53], [-1.686, 4.255, 13.174], [-10.586, 8.793, 13.528], [1.149, 4.432, 13.595], [-7.618, 10.864, 12.983], [-4.564, 6.357, 12.958], [-7.617, 6.398, 12.996], [-1.533, 6.406, 13.001], [-10.709, 10.898, 12.999], [-1.538, 2.178, 12.913], [-2.194, 1.633, 15.172], [-0.569, 3.834, 14.781], [-3.264, 4.105, 14.624], [-6.045, 4.626, 14.654], [-2.098, 6.469, 15.329], [-4.875, 7.109, 15.191], [-7.693, 7.33, 15.205], [-10.488, 7.571, 15.216], [-6.146, 9.361, 14.777], [-8.926, 9.572, 14.832], [-11.632, 9.927, 15.105], [-10.139, 12.208, 15.171], [-0.797, 2.364, 17.185], [0.756, 4.449, 17.25], [-1.995, 4.764, 17.189], [-4.817, 5.209, 17.145], [-3.56, 2.747, 17.178], [-3.413, 7.516, 17.234], [-6.187, 7.804, 17.254], [-9.003, 8.127, 17.256], [-7.647, 5.573, 17.187], [-7.414, 10.214, 17.209], [-10.213, 10.598, 17.219], [-11.74, 8.429, 17.275], [-2.257, 1.764, 19.275], [-0.73, 3.924, 19.275], [-3.53, 4.284, 19.275], [-6.331, 4.644, 19.275], [-2.003, 6.445, 19.275], [-4.804, 6.805, 19.275], [-7.604, 7.165, 19.275], [-10.405, 7.525, 19.275], [-6.077, 9.325, 19.275], [-8.877, 9.686, 19.275], [-11.678, 10.046, 19.275], [-10.15, 12.206, 19.275], [-0.815, 2.364, 21.403], [0.713, 4.524, 21.403], [-2.088, 4.885, 21.403], [-4.888, 5.245, 21.403], [-3.615, 2.724, 21.403], [-3.361, 7.405, 21.403], [-6.162, 7.765, 21.403], [-8.962, 8.125, 21.403], [-7.689, 5.605, 21.403], [-7.434, 10.286, 21.403], [-10.235, 10.646, 21.403], [-11.763, 8.485, 21.403]]}, "notes_on_the_results": {"warnings": ["The ceramic's top, from which the height is taken, is at its highest C, and 0.52 Å above the bare face's. Of the atoms in its outer 1 Å, 5 of 6 C have risen by 0.10 to 0.52 Å. The rest have kept their heights within 0.1 Å.", "The film lies on a reconstruction that, when bare, is 0.64 J/m² above the other. The work to part assumes that the face has time to rebuild as it's bared, and would be 5.54 J/m² if it hadn't. A film that is laid cold may stay on the lower reconstruction, where it takes 4.60 J/m² to part.", "The lowest reconstruction that was found lies 0.07 J/m² below the bare slab to which the work to part is counted, but doesn't fit this cell. So the work may be up to that much too high. The searches were short, so there may be lower ones."], "why_null": "work_to_part_by_PET_MAD_J_per_m2 and given_back_as_sides_relax_J_per_m2 weren't calculated for the slabs that give the work to part."}, "run_times": ["search of a film's placings with PET-MAD (120 atoms): 121 s on 16 vCPUs (AMD EPYC).", "r²SCAN+rVV10 relaxation of a slab, 5 runs (48 to 120 atoms): 44 to 1,970 s each on 16 vCPUs (AMD EPYC, Intel Xeon).", "r²SCAN+rVV10 single point of a bare slab, 2 runs (72 atoms): 33 to 77 s each on 16 vCPUs (AMD EPYC, Intel Xeon).", "r²SCAN+rVV10 single point of a bare film in the DFT code, 2 runs (48 atoms): 21 to 34 s each on 16 vCPUs (AMD EPYC).", "r²SCAN+rVV10 single point of a joined cell, 2 runs (120 atoms): 67 to 98 s each on 16 vCPUs (AMD EPYC, Intel Xeon).", "search of a film's placings with PET-MAD (120 atoms): 135 s on 16 vCPUs (AMD EPYC).", "r²SCAN+rVV10 relaxation of a joined cell (120 atoms): 296 s on 16 vCPUs (AMD EPYC).", "r²SCAN+rVV10 relaxation of a bare slab, 2 runs (72 atoms): 64 to 393 s each on 16 vCPUs (AMD EPYC, Intel Xeon).", "r²SCAN+rVV10 relaxation of a bare film in the DFT code, 2 runs (48 atoms): 137 to 394 s each on 16 vCPUs (Intel Xeon)."]}